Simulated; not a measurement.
{"formula": "AgMnI4", "space_group": "I-4", "property": "electric field gradients and quadrupole couplings", "method": {"name": "r²SCAN+U+rVV10 (U = 1.7 eV on Mn)", "program": "dft", "known_error": "In our tests on 74 crystals, none a known magnet or with a U, 83 quadrupole couplings lay typically 10% from the measured ones, but small ones can be far off, and in four salts with nearly degenerate d orbitals Fe's Mössbauer splittings were mostly 1.6 to 3 times too large."}, "notes": ["The gradients are for atoms at rest. Vzz is the tensor's principal value of largest size. A coupling is the size of eQVzz/h, for the isotope's tabulated quadrupole moment Q (Stone, IAEA, INDC(NDS)-0833, 2021).", "Spin–orbit coupling is left out, which can move the gradients at and beside I. In our tests it moved some heavy elements' by next to nothing, and Bi's in Bi₂Se₃ by over half.", "The gradients are those of the magnetic state, whose order, uneven filling of the orbitals or slight distortion can give a site a gradient or an asymmetry that the structure's symmetry forbids. Where it makes a site's atoms differ, the largest is given. An NQR line leaves out the hyperfine field of that order, which would split it.", "The remaining notes are on the crystal's structure and ground state.", "r²SCAN+U+rVV10 can choose the wrong magnetic order, or give one to a crystal that really has none."], "caution": "Some of these results are doubtful; see the notes after them.", "values": {"sites": {"Ag": {"Vzz_1e21_V_per_m2": 0.31, "asymmetry": 0.0}, "Mn": {"Vzz_1e21_V_per_m2": 1.07, "asymmetry": 0.0, "isotope": "55Mn", "quadrupole_coupling_size_MHz": 8.56, "highest_NQR_line_MHz": 2.57}, "I": {"Vzz_1e21_V_per_m2": -20.0, "asymmetry": 0.68, "Vzz_axis": "at 87° to its shortest bond (to Mn)", "isotope": "127I", "quadrupole_coupling_size_MHz": 332, "highest_NQR_line_MHz": 92.8}}}, "structure": {"cell": {"a": 6.144, "c": 11.591}, "sites": [["Ag", "2a", 0, 0, 0], ["Mn", "2c", 0, 0.5, 0.25], ["I", "8g", 0.2401, 0.2179, 0.3729]], "relaxed_in": "r²SCAN+U+rVV10 (U = 1.7 eV on Mn)", "starting_structure": "a calculated one from the Alexandria database"}, "ground_state": {"method": "r²SCAN+U+rVV10", "program": "dft", "energy_above_hull_meV_per_atom": 104, "magnetic_order": "ferromagnetic"}, "notes_on_the_results": {"notes": ["By Löwdin's projections, I's p orbital along the axis of Vzz holds 1.86 electrons, and the two across it 1.76 each on average. These counts move charge from anions to cations, so they compare only between sites with like neighbours, and to about 0.03 electron. In our tests an imbalance of under 0.2 electron followed the gradient poorly.", "At Ag and Mn, a coarser mesh of k-points may change the gradient by up to a quarter, or by 0.04 × 10²¹ V/m² where it is small.", "The remaining notes are on the crystal's structure and ground state.", "The Mn ions lie on a symmetry axis and, by a rough count from the net moment, may have their d level partly filled. Uniform strains that split it led to no clearly lower state, but no run started from a Jahn–Teller distortion that alternates from ion to ion. So r²SCAN+U+rVV10 could have missed a gap that needs such a distortion, or an order of the orbitals or charges.", "The electrons with a U may settle in several states, and this is the lowest that a search found in this cell.", "The crystal comes out as a metal with its U, which suits insulators: a U favours moments, and an order of charges or orbitals that would open a gap can be missed."]}, "run_times": {"this_property": ["r²SCAN+U+rVV10 single point with electric field gradients, 2 runs (6 atoms, spin-polarised): 83 s (864 k-points) and 3.6 min (2,000 k-points) on 16 vCPUs (Intel Xeon).", "r²SCAN+U+rVV10 single point (6 atoms, 8×8×8 k-mesh, spin-polarised): 28 s on 16 vCPUs (AMD EPYC).", "Together these used 87 vCPU-minutes."]}}